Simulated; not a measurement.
{"material": "amorphous Si₇₄Y₁₅Ge₁₁ oxide", "nominal_atomic_percent": {"Ge": 3.76, "O": 65.81, "Si": 25.3, "Y": 5.13}, "how_its_cells_were_made": "The learned potential PET-MAD-S 1.6 cooled 6 melts of about 100 atoms (starting temperature 3900 to 4400 K) at 85 to 96 K/ps, with its pressure corrected to DFT's, to 45% of their starting temperature, and then to 300 K in a few ps. VASP, in r²SCAN+rVV10 without spin, then relaxed each glass's atoms and volume at 0 K. Springs kept the hot anions from pairing. So fast a quench leaves more disorder than a real glass has, and the composition may really crystallise or unmix.", "cell": "Number 4 of 6. One cell's values scatter about the glass's.", "atoms_in_the_cell": {"Ge": 4, "O": 64, "Si": 25, "Y": 4}, "structure": {"method": "A learned potential's quench, last relaxed in r²SCAN+rVV10 by our DFT code.", "cubic_cell_side_angstrom": 11.358, "positions_angstrom": {"Ge": [[3.1, 11.08, 1.83], [10.08, 1.06, 4.83], [3.04, 8.68, 11.23], [4.22, 5.81, 7.42]], "O": [[3.86, 2.47, 9.51], [9.84, 2.36, 1.06], [3.35, 0.24, 6.55], [11.3, 4.05, 6.86], [2.99, 9.38, 1.5], [6.49, 3.37, 9.36], [8.84, 4.22, 8.06], [8.55, 6.57, 3.53], [0.82, 8.91, 3.49], [8.12, 6.23, 1.01], [4.28, 5.0, 3.39], [5.83, 0.86, 8.88], [0.63, 6.91, 1.82], [10.94, 8.94, 0.49], [9.08, 4.36, 10.9], [5.6, 1.73, 11.31], [4.51, 1.58, 4.45], [9.05, 9.97, 10.26], [1.78, 2.68, 7.78], [2.22, 11.25, 3.39], [8.54, 0.42, 5.17], [10.58, 6.5, 11.02], [5.92, 0.57, 6.31], [7.7, 7.0, 7.14], [0.66, 3.17, 2.41], [10.98, 11.27, 3.81], [11.23, 6.47, 4.21], [4.74, 2.97, 2.06], [7.87, 10.89, 7.96], [5.66, 8.55, 6.54], [2.47, 1.17, 1.1], [9.86, 2.43, 3.79], [5.21, 5.29, 0.85], [1.76, 2.83, 5.17], [4.57, 8.03, 10.89], [7.68, 2.08, 7.46], [1.23, 10.34, 5.64], [4.34, 2.65, 6.92], [6.88, 8.78, 8.95], [5.0, 7.41, 4.22], [5.38, 6.68, 8.33], [3.56, 9.25, 5.35], [11.06, 1.53, 6.24], [2.68, 10.09, 10.28], [11.33, 3.05, 10.32], [4.78, 0.22, 2.01], [6.96, 1.53, 2.27], [6.88, 4.62, 2.75], [0.22, 9.47, 9.4], [8.83, 2.16, 9.84], [10.24, 6.34, 7.69], [5.97, 9.83, 4.2], [9.37, 8.84, 7.98], [9.57, 7.82, 5.59], [3.43, 4.68, 8.37], [2.4, 6.8, 3.78], [3.69, 5.83, 5.83], [8.07, 6.6, 9.92], [1.48, 0.35, 8.73], [9.62, 4.54, 2.4], [9.34, 5.17, 5.58], [1.73, 7.53, 10.96], [2.39, 9.38, 7.75], [11.14, 0.11, 11.1]], "Si": [[5.34, 4.5, 2.21], [2.65, 10.15, 6.35], [9.27, 7.51, 7.14], [6.87, 0.71, 7.63], [9.07, 5.96, 10.97], [8.28, 5.41, 2.43], [5.1, 8.83, 5.02], [0.79, 2.73, 6.44], [8.02, 3.01, 8.74], [9.86, 2.93, 10.9], [5.57, 1.6, 1.55], [10.41, 3.09, 2.41], [5.46, 2.14, 9.79], [0.29, 7.49, 0.36], [3.29, 3.04, 8.08], [6.47, 7.83, 7.71], [8.31, 9.65, 8.87], [9.94, 4.86, 7.06], [0.94, 10.41, 4.05], [0.93, 7.31, 3.34], [9.68, 6.49, 4.67], [10.67, 10.04, 10.66], [1.64, 10.17, 8.99], [3.84, 6.31, 4.23], [4.43, 1.29, 6.0]], "Y": [[1.32, 1.45, 10.54], [6.16, 6.69, 10.95], [2.49, 2.44, 3.21], [6.71, 0.44, 4.09]]}}, "density": {"method": "The volume that VASP's r²SCAN+rVV10 gave after the learned potential's quench.", "known_error": "It was 4% from the measured density (root mean square) in 45 oxide glasses and dense films.", "g_per_cm3": 2.69}, "thermal_conductivity": {"method": "Calculated by the harmonic theory of Allen and Feldman, in r²SCAN+rVV10 without spin, by our plane-wave PAW DFT code. That relaxed the cell's atoms again at its volume, to 0.003 eV/Å, and found its force constants by perturbation theory, at 500 eV and Γ. They were interpolated to 4×4×4 wavevectors, with the long-ranged forces of the Born charges. A mode's diffusivity sums its couplings to the others by the heat flux, and we gave that sum's delta function a Gaussian's standard deviation of 1.4 meV, which is four spacings of the lower half of the modes. The modes have Bose–Einstein statistics, and the structure is frozen at every temperature. Anharmonicity, the long free paths of sound waves, any electrons' heat and a film's interfaces are left out.", "known_error": "It usually reads low, and it failed its check on films. For about 55 bulk oxide glasses at room temperature, it gave a median 0.8 of the measured value, and 0.65 to 1.1 for eight in ten. About a quarter of those were measured as diffusivities, which we multiplied by our own heat capacities. For 19 oxide and nitride films the median was 0.8 too, but that range was 0.5 to 1.6, and it predicted the changes between one laboratory's films no better than assuming none. In–Zn and In–Ga–Zn oxides read 0.45 to 0.75, and no oxide of Hf or Zr could be checked. Other temperatures are nearly unchecked, and the cold values can be much lower still, as Si₃N₄'s was at 100 K.", "at_300_k_w_per_m_k": 0.714, "along_x_y_and_z_at_300_k_w_per_m_k": [0.793, 0.64, 0.708], "by_temperature_w_per_m_k": {"100 K": 0.391, "150 K": 0.519, "200 K": 0.605, "250 K": 0.667, "300 K": 0.714, "400 K": 0.779, "500 K": 0.821, "600 K": 0.849}}, "dielectric_response": {"method": "Perturbation theory in r²SCAN+rVV10 by our DFT code, on a shifted 2×2×2 mesh, with the ions' part from the harmonic modes at Γ. One soft mode can dominate that part in a cell.", "known_error": "These weren't themselves checked against measurements. In 356 oxide cells both constants were a median 2% above those of a method in VASP, whose static constant erred by about 25% against measured oxides. That one was 1.6 to 1.8 times too high for five of nine films with much La or Zr, and only 0.4 to 0.6 of the four highest measured constants, those of Nb₂O₅, SrTa₂O₆, LaLuO₃ and a bismuth borate.", "electronic_dielectric_constant": 2.37, "static_dielectric_constant": 5.24, "mean_born_charges_e": {"Ge": 3.05, "O": -1.67, "Si": 3.23, "Y": 3.49}}, "run_times": ["r²SCAN+rVV10 relaxation, perturbation theory with a field and Allen–Feldman sums in our DFT code (97 atoms): 470 s on 16 vCPUs (AMD EPYC)."]}